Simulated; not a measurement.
{"material": "amorphous SiO₂/largely crystalline HfO₂ with an oxide layer of 50% Al and 50% Po", "family": "dipole layers between amorphous silica and largely crystalline hafnia", "design": {"dopant": "Al", "codopant": "Po", "share": 50}, "added_cations_1e14_per_cm2": {"Al": 3.63, "Po": 3.63}, "method": "Learned potentials made this structure. NEP89 quenched the two films, and PET-MAD relaxed them, and then, with every mass set to 25 u, melted the middle of the stack at 5000 K, held it at 3200 K for 4.5 ps, cooled it to 1400 K in 9 ps and then to 100 K, and relaxed it. r²SCAN at 500 eV (PAW, Γ point, dipole correction) then relaxed it for up to 12 steps, towards 0.12 eV/Å. Atoms tagged 0 stayed where the potentials put them, and those tagged 2 moved as one body. The undoped stacks' and crystalline oxides' values were calculated beforehand in the DFT code, with the same PAW files. A threshold shift is the vacuum step of a blank, which is the same stack with a layer of HfO₂, less this stack's.", "check_against_measurements": "This method missed its check: for six elements, differences between mean shifts were 0.32 V off, where 0.25 was allowed and predicting no change gives 0.44. That supports a large change's direction, and not its size. The other quantities are unchecked. Measured with Al alone, in other stacks: +40 mV for each 10¹⁴/cm² (Suarez-Segovia et al., IEEE Electron Device Letters), and +0.12 V for 0.56 nm of its oxide (Zheng et al., IEEE Transactions on Electron Devices, 2022). No measured shift was compared for Po.", "limits": "There is no silicon channel, gate metal or fixed charge, and the layer was put at the interface by hand. The potentials have no explicit long-range electrostatics. PET-MAD's energies favour large dipoles more than r²SCAN's do, so it probably exaggerates differences between layers. The slab's free faces can set its gap. The melt's height is fixed by an assumed volume for each oxide, which the added thickness mostly repeats.", "note": "This is one small glass. Its step scatters from glass to glass by 0.6 to 1.2 V, depending on the layer, so only the mean of many is a prediction. A state's shares are as the DFT code divides it among the atoms, and another division would give other shares.", "zero_of_the_shifts": "The blank only adds HfO₂ to HfO₂, which should shift nothing, yet its vacuum step lies 0.26 ± 0.05 V from that of the stack with no layer, for an unknown cause. So the zero of these shifts is unsure by about that much, and those from the blank were mostly more negative than the measured ones.", "threshold_shift_of_all_cells_V": {"mean": -0.625, "standard_error": 0.078, "cells": 123, "mean_from_the_stack_with_no_layer": -0.358}, "r2SCAN": {"vacuum_step_hafnia_less_silica_eV": -1.183, "slab_gap_eV": 2.984, "highest_filled_state_shares": {"O": 0.95, "Si": 0.0, "Hf": 0.03, "Po": 0.01, "Al": 0.01}, "lowest_empty_state_shares": {"O": 0.47, "Si": 0.01, "Hf": 0.03, "Po": 0.49, "Al": 0.0}, "threshold_shift_V": -0.183, "largest_force_left_eV_per_angstrom": 0.113, "dopants": {"Al": {"effective_coordination_number": 4.1, "oxygen_bond_angstrom": 1.809, "share_of_its_oxygens_on_Si": 0.4, "share_of_its_oxygens_on_Hf": 0.6}, "Po": {"effective_coordination_number": 3.8, "oxygen_bond_angstrom": 2.104, "share_of_its_oxygens_on_Si": 0.43, "share_of_its_oxygens_on_Hf": 0.57}}, "Si_O_Si_bridges": 41, "oxygens_on_one_Si": 14, "O_O_bonds": 0}, "structure_from_the_learned_potentials": {"cell_angstrom": [10.5, 10.5, 29.0], "elements": "O O O O O Si Si O Si Si Si Si O O O O O O Si O O O Si O Si Si O Si Si O O O O O O Si O O O O Si O O O O Si Si Si O O O Si Si Si O O O O O O O Si O O O Si O O Si Si O O Hf O O O Hf Hf O O O O Hf O O Hf O O Hf O Hf O O O Hf O O O O O Hf Hf O O O O O O O Hf O O O O O O O Hf Hf Hf Hf O O O O O Hf O O Hf Hf O O Hf Hf O O Hf Hf O Hf Hf O O O Po O Po Po O O O O O O O Po Al O O Al Al O O O Al", "tags": "0001110111010010110000111011001110100011000101001010110000100111100011111221121121211121112222111222211222222112111211222111222222121121121112211111111111111111111111", "positions_angstrom": [[0.65, 7.372, 8.597], [7.923, 1.244, 8.826], [8.606, 9.774, 5.812], [3.161, 2.013, 13.589], [3.344, 9.503, 10.022], [8.214, 6.527, 9.844], [7.054, 9.508, 6.255], [7.142, 6.399, 11.052], [8.061, 2.823, 9.187], [6.565, 7.588, 12.007], [3.577, 5.791, 7.188], [4.763, 9.796, 10.786], [9.646, 9.429, 8.12], [1.666, 3.479, 5.26], [9.016, 7.916, 10.084], [0.365, 2.667, 7.359], [0.864, 6.234, 17.999], [2.098, 4.76, 13.477], [6.63, 6.561, 6.99], [2.725, 1.775, 6.882], [2.504, 6.864, 6.588], [7.392, 6.573, 8.435], [3.567, 1.342, 12.204], [2.224, 1.001, 11.298], [9.667, 2.973, 13.514], [6.426, 0.661, 8.563], [5.576, 0.372, 9.886], [10.242, 4.137, 10.639], [10.016, 9.482, 6.552], [9.395, 3.806, 5.488], [9.473, 2.875, 9.975], [9.355, 5.386, 10.058], [6.789, 0.042, 14.846], [0.58, 0.2, 6.369], [5.734, 8.546, 11.006], [1.262, 1.297, 7.372], [8.175, 3.65, 7.801], [7.003, 2.709, 5.561], [6.706, 3.316, 10.002], [4.248, 4.479, 10.474], [0.353, 3.848, 6.212], [1.536, 0.612, 8.8], [5.041, 6.431, 7.279], [4.364, 10.404, 12.247], [3.737, 4.37, 6.442], [2.066, 6.25, 12.885], [5.783, 1.675, 5.871], [3.136, 2.977, 5.877], [2.407, 5.395, 16.063], [4.432, 2.27, 5.144], [0.43, 2.285, 14.19], [7.929, 3.869, 6.214], [2.757, 5.097, 10.194], [1.96, 10.369, 10.155], [6.676, 9.743, 7.828], [6.801, 7.912, 6.086], [5.627, 1.62, 7.505], [6.175, 0.134, 5.429], [5.599, 7.06, 13.171], [0.434, 5.36, 6.829], [0.163, 8.031, 6.135], [10.28, 8.546, 9.323], [0.694, 9.361, 10.396], [4.686, 2.266, 11.504], [2.571, 6.267, 11.321], [0.928, 6.899, 7.042], [2.892, 5.455, 8.619], [7.207, 5.324, 6.104], [5.475, 3.596, 11.07], [1.172, 6.335, 16.433], [1.336, 4.236, 10.296], [2.94, 7.265, 13.833], [10.336, 2.337, 18.568], [1.465, 0.075, 21.844], [10.209, 8.18, 23.854], [6.73, 6.506, 20.192], [5.74, 9.592, 16.323], [3.212, 1.491, 22.327], [6.972, 3.987, 19.602], [9.871, 9.642, 19.225], [6.713, 0.122, 23.798], [6.887, 5.48, 15.028], [10.21, 6.74, 22.33], [4.54, 4.606, 14.818], [6.538, 1.183, 20.204], [8.547, 5.319, 19.802], [4.96, 7.854, 22.04], [6.877, 9.219, 19.83], [1.459, 10.334, 19.782], [2.627, 2.565, 15.999], [4.961, 9.328, 23.428], [8.472, 5.326, 21.844], [3.211, 0.122, 23.8], [8.458, 7.852, 22.042], [3.114, 2.215, 18.068], [7.734, 9.226, 17.396], [6.34, 7.687, 16.109], [6.707, 8.18, 23.856], [4.961, 2.606, 22.036], [6.713, 5.371, 23.799], [4.962, 4.077, 23.427], [1.298, 5.282, 19.668], [8.756, 3.979, 14.454], [10.214, 5.371, 23.804], [3.212, 5.372, 23.802], [3.212, 8.182, 23.854], [8.472, 0.074, 21.844], [1.464, 5.324, 21.844], [10.214, 0.12, 23.802], [8.551, 4.734, 16.428], [10.214, 5.95, 15.638], [8.462, 2.603, 22.042], [3.194, 5.923, 20.093], [0.009, 1.333, 20.324], [10.015, 3.981, 19.737], [1.461, 7.853, 22.043], [9.515, 0.313, 15.909], [5.005, 6.717, 14.962], [3.21, 6.742, 22.329], [6.709, 6.742, 22.33], [1.462, 9.327, 23.429], [5.303, 6.171, 18.041], [4.644, 3.397, 18.663], [9.841, 3.494, 17.053], [4.966, 0.079, 21.843], [10.213, 2.93, 23.851], [8.462, 9.326, 23.429], [6.71, 2.932, 23.853], [1.464, 2.603, 22.04], [1.464, 4.076, 23.429], [6.674, 7.607, 18.384], [3.214, 2.931, 23.853], [7.067, 3.337, 16.731], [5.046, 5.143, 19.633], [6.711, 1.493, 22.328], [10.184, 6.499, 20.281], [10.031, 3.951, 12.243], [8.465, 4.077, 23.428], [4.913, 10.184, 19.678], [3.222, 1.249, 19.991], [6.588, 2.379, 18.463], [10.213, 1.49, 22.327], [4.963, 5.327, 21.842], [1.464, 7.894, 16.086], [6.176, 4.228, 12.399], [8.612, 10.373, 14.04], [0.554, 6.966, 12.84], [9.247, 6.719, 13.752], [6.364, 3.604, 14.366], [8.447, 1.404, 18.634], [8.514, 1.851, 13.181], [8.243, 6.148, 17.934], [1.88, 10.255, 14.703], [5.091, 0.91, 17.818], [7.884, 8.258, 12.727], [1.383, 0.933, 18.051], [9.738, 9.122, 17.08], [8.204, 10.478, 19.876], [3.088, 9.238, 19.82], [1.794, 3.493, 18.771], [2.823, 4.097, 14.957], [2.503, 8.68, 14.904], [9.26, 8.363, 14.927], [4.207, 8.733, 15.396], [5.102, 8.877, 18.109], [1.889, 1.46, 14.707]]}, "structure_after_r2SCAN": {"cell_angstrom": [10.5, 10.5, 29.0], "elements": "O O O O O Si Si O Si Si Si Si O O O O O O Si O O O Si O Si Si O Si Si O O O O O O Si O O O O Si O O O O Si Si Si O O O Si Si Si O O O O O O O Si O O O Si O O Si Si O O Hf O O O Hf Hf O O O O Hf O O Hf O O Hf O Hf O O O Hf O O O O O Hf Hf O O O O O O O Hf O O O O O O O Hf Hf Hf Hf O O O O O Hf O O Hf Hf O O Hf Hf O O Hf Hf O Hf Hf O O O Po O Po Po O O O O O O O Po Al O O Al Al O O O Al", "tags": "0001110111010010110000111011001110100011000101001010110000100111100011111221121121211121112222111222211222222112111211222111222222121121121112211111111111111111111111", "positions_angstrom": [[0.65, 7.372, 8.597], [7.923, 1.244, 8.826], [8.606, 9.774, 5.812], [3.214, 1.933, 13.556], [3.328, 9.474, 9.952], [8.221, 6.527, 9.826], [7.054, 9.508, 6.255], [7.173, 6.355, 11.052], [8.045, 2.824, 9.18], [6.492, 7.556, 11.931], [3.577, 5.791, 7.188], [4.75, 9.735, 10.709], [9.646, 9.429, 8.12], [1.666, 3.479, 5.26], [9.012, 7.916, 10.087], [0.365, 2.667, 7.359], [0.644, 6.309, 17.876], [2.01, 4.806, 13.424], [6.63, 6.561, 6.99], [2.725, 1.775, 6.882], [2.504, 6.864, 6.588], [7.392, 6.573, 8.435], [3.608, 1.277, 12.165], [2.249, 0.955, 11.287], [9.582, 3.01, 13.41], [6.426, 0.661, 8.563], [5.584, 0.346, 9.878], [10.224, 4.153, 10.593], [10.016, 9.482, 6.552], [9.395, 3.806, 5.488], [9.451, 2.875, 9.976], [9.373, 5.398, 9.969], [6.663, 0.158, 14.734], [0.58, 0.2, 6.369], [5.668, 8.437, 10.859], [1.262, 1.297, 7.372], [8.175, 3.65, 7.801], [7.003, 2.709, 5.561], [6.681, 3.319, 9.974], [4.196, 4.452, 10.486], [0.353, 3.848, 6.212], [1.536, 0.612, 8.8], [5.041, 6.431, 7.279], [4.394, 10.333, 12.185], [3.737, 4.37, 6.442], [1.959, 6.29, 12.814], [5.783, 1.675, 5.871], [3.136, 2.977, 5.877], [2.27, 5.497, 16.008], [4.432, 2.27, 5.144], [0.386, 2.38, 14.067], [7.929, 3.869, 6.214], [2.726, 5.087, 10.18], [1.958, 10.345, 10.135], [6.676, 9.743, 7.828], [6.801, 7.912, 6.086], [5.627, 1.62, 7.505], [6.175, 0.134, 5.429], [5.496, 7.05, 13.08], [0.434, 5.36, 6.829], [0.163, 8.031, 6.135], [10.278, 8.542, 9.32], [0.694, 9.349, 10.396], [4.709, 2.221, 11.467], [2.497, 6.284, 11.265], [0.928, 6.899, 7.042], [2.892, 5.455, 8.619], [7.207, 5.324, 6.104], [5.448, 3.582, 11.04], [1.007, 6.418, 16.327], [1.32, 4.211, 10.268], [2.825, 7.317, 13.754], [10.123, 2.322, 18.41], [1.228, 0.026, 21.673], [9.972, 8.131, 23.683], [6.484, 6.493, 20.004], [5.573, 9.707, 16.204], [2.975, 1.443, 22.157], [6.743, 3.985, 19.43], [9.659, 9.616, 19.057], [6.476, 0.073, 23.628], [6.785, 5.522, 14.931], [9.973, 6.691, 22.16], [4.423, 4.665, 14.783], [6.308, 1.159, 20.02], [8.314, 5.318, 19.649], [4.724, 7.806, 21.87], [6.664, 9.193, 19.668], [1.25, 10.307, 19.623], [2.495, 2.633, 15.879], [4.724, 9.279, 23.258], [8.235, 5.277, 21.674], [2.974, 0.074, 23.63], [8.221, 7.803, 21.872], [2.895, 2.214, 17.939], [7.551, 9.308, 17.26], [6.21, 7.778, 15.962], [6.47, 8.132, 23.686], [4.724, 2.557, 21.866], [6.476, 5.322, 23.629], [4.725, 4.029, 23.257], [1.066, 5.278, 19.511], [8.618, 3.975, 14.338], [9.977, 5.322, 23.633], [2.975, 5.324, 23.631], [2.975, 8.133, 23.684], [8.236, 0.026, 21.674], [1.227, 5.276, 21.674], [9.977, 0.071, 23.631], [8.427, 4.747, 16.291], [10.078, 5.98, 15.51], [8.225, 2.554, 21.871], [2.966, 5.904, 19.914], [-0.204, 1.309, 20.148], [9.772, 3.975, 19.544], [1.224, 7.804, 21.873], [9.36, 0.368, 15.777], [4.873, 6.783, 14.883], [2.973, 6.694, 22.159], [6.472, 6.693, 22.16], [1.225, 9.279, 23.259], [5.088, 6.174, 17.822], [4.432, 3.39, 18.498], [9.692, 3.47, 16.866], [4.729, 0.03, 21.673], [9.976, 2.882, 23.681], [8.225, 9.278, 23.259], [6.473, 2.883, 23.682], [1.227, 2.554, 21.869], [1.227, 4.028, 23.258], [6.468, 7.607, 18.194], [2.977, 2.882, 23.683], [6.904, 3.354, 16.583], [4.82, 5.158, 19.438], [6.474, 1.444, 22.158], [9.946, 6.48, 20.116], [9.96, 4.048, 12.192], [8.228, 4.028, 23.258], [4.694, 10.154, 19.521], [3.007, 1.219, 19.818], [6.378, 2.385, 18.308], [9.976, 1.441, 22.157], [4.726, 5.279, 21.672], [1.294, 7.97, 15.96], [6.122, 4.242, 12.359], [8.471, 10.416, 13.922], [0.446, 6.998, 12.776], [9.136, 6.747, 13.648], [6.211, 3.663, 14.32], [8.235, 1.392, 18.471], [8.507, 1.838, 13.024], [8.06, 6.164, 17.771], [1.71, 10.307, 14.563], [4.914, 0.904, 17.608], [7.769, 8.281, 12.65], [1.17, 0.917, 17.878], [9.533, 9.177, 16.935], [7.977, 10.457, 19.707], [2.877, 9.213, 19.66], [1.574, 3.49, 18.615], [2.696, 4.199, 14.933], [2.36, 8.748, 14.794], [9.138, 8.386, 14.813], [4.064, 8.819, 15.271], [4.899, 8.881, 17.939], [1.815, 1.513, 14.57]]}, "run_times": ["melt and quench of 2 cells with the learned potential PET-MAD, 64 runs (166 atoms): 2,505 to 5,119 s each on 4 vCPUs (AMD EPYC, Intel Xeon).", "r²SCAN relaxation, 127 runs (166 atoms): 404 to 3,787 s each on 16 vCPUs (AMD EPYC, Intel Xeon).", "HSE06 single point, 4 runs (166 atoms): 652 to 1,815 s each on 16 vCPUs (AMD EPYC, Intel Xeon)."]}